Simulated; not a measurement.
{"formula": "KZnVCl6", "space_group": "C2/c", "property": "magnetic ground state among collinear orders", "method": {"name": "r²SCAN+U+rVV10 (U = 1 eV on V)", "program": "dft", "known_error": "On oxides and halides with a U in our tests, it told rightly whether a magnet has a net moment or is an antiferromagnet in 158 of 184, missed measured ordered moments by 0.3 μB on average, and gave an order to 10 of 11 that really have none. Its competing phases and elements may have used any of our builds. Put on one zero, their energies agreed within 0.13 meV per atom in nine of ten, but about one magnetic run in fifty ended in another state."}, "notes": ["The moments are spins alone, and a site's is that within a sphere whose radius is about 0.4 of its atom's shortest bond.", "In our tests on five chlorides and bromides, the gap in r²SCAN with a U was up to 1.5 eV too narrow.", "With a U, an order of the d orbitals can distort a crystal far more than it really does."], "caution": "Some of these results are doubtful; see the notes after them.", "values": {"magnetic_order": "antiferromagnetic", "kind_of_order_is_decided_in_this_method": true, "net_moment_μB_per_formula_unit": 0.0, "site_moments_μB": {"V": [1.74, -1.74]}, "list_of_orders": [{"order": "the ground state's order (spins opposed in half of the V–V pairs at 6.28 Å, all at 6.31 Å and none at 7.64 Å)", "energy_meV_per_magnetic_atom": -0.6}, {"order": "spins opposed in half of the V–V pairs at 6.28 Å, all at 6.31 Å and all at 7.64 Å", "energy_meV_per_magnetic_atom": -0.6}, {"order": "spins opposed in half of the V–V pairs at 6.28 Å, all at 6.31 Å and half at 7.64 Å", "energy_meV_per_magnetic_atom": -0.6}, {"order": "spins opposed in all of the V–V pairs at 6.28 Å, none at 6.31 Å and none at 7.64 Å", "energy_meV_per_magnetic_atom": -0.4}, {"order": "parallel spins", "energy_meV_per_magnetic_atom": 0}]}, "structure": {"cell": {"a": 6.306, "b": 10.852, "c": 13.528, "beta": 90.72}, "sites": [["K", "4a", 0, 0, 0], ["Zn", "4e", 0, 0.3319, 0.25], ["V", "4e", 0, 0.6678, 0.25], ["Cl", "8f", 0.1239, 0.4977, 0.8534], ["Cl", "8f", 0.1801, 0.1886, 0.8527], ["Cl", "8f", 0.1898, 0.1818, 0.3512]], "relaxed_in": "r²SCAN+U+rVV10 (U = 1 eV on V)", "starting_structure": "a calculated one from the Alexandria database"}, "ground_state": {"method": "r²SCAN+U+rVV10", "program": "dft", "energy_above_hull_meV_per_atom": 17}, "notes_on_the_results": {"notes": ["By their coarse meshes of k-points, the list's energies can be several meV off.", "The lowest orders that were compared lie within 1 meV per magnetic atom of each other, so in this method the crystal would order only below about 10 K, if at all, unless other pairs of spins couple more strongly.", "The crystal's relaxation began in space group P-31c with 18 atoms in the primitive cell, and didn't keep that symmetry.", "Spins are opposed in half of the V–V pairs at 6.28 Å and in all at 6.31 Å. With its spins parallel, the net moment is 2.00 μB per formula unit, which counts the spin outside the spheres too.", "This is the lowest state found from ten collinear starts. The list's distances and energies, per V, are from rougher runs with fewer k-points, on the structure relaxed from parallel spins. With the full k-points, and relaxed only where that promised a gain, this state lies 0.6 meV per V below parallel spins. Relaxing this order promised next to no gain, so its structure is the one to which the parallel start relaxed. The list leaves out further states, from −0.4 up.", "The electrons with a U may settle in several states, and this is the lowest that a search found in this cell. The orbitals with a U have less symmetry than the starting structure, and the atoms were free to follow. A run that starts from free atoms' orbitals, with high parallel spins, ends instead in a metal. That lies 42 meV per atom above the lowest state that a search of the orbitals finds, with both on a starting guess that a learned potential had relaxed and DFT hadn't."]}}